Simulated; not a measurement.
{"formula": "AgVP2Se6", "space_group": "P1", "property": "electronic permittivity and Born charges", "method": {"name": "HSE06 perturbation theory, with the ions held, on the structure from r²SCAN+rVV10, in its magnetic order", "program": "dft", "known_error": "In our tests of HSE06 on 15 magnetic insulators, beside four in which it gave no value or didn't finish, the electronic permittivity was typically 6% from the measured one, and no crystal's mean error was much over 10%, except in two compounds of Eu, whose values were 20 and 51% too high, but no tested crystal was made of layers or chains."}, "notes": ["The indices and the reflectance, at normal incidence, hold well below the gap and above the vibrations, and the polarisability is by Clausius and Mossotti's relation. A single permittivity is a mean over directions, and the single index and the reflectance follow from the mean electronic permittivity. The principal indices are listed lowest first, and the birefringence is their spread.", "Tensors have x along a and y in the plane of a and b, and a Born tensor is that of the atom at its site's listed position, with a row for each direction of the field. An element's sites are numbered in the structure's order.", "The structure's stability wasn't tested in HSE06.", "The remaining notes are on the crystal's structure and ground state.", "Without a U, the gap in r²SCAN+rVV10 of a compound with moments on an open d shell can be several times too narrow.", "r²SCAN+rVV10 can choose the wrong magnetic order, or give one to a crystal that really has none."], "caution": "Some of these results are doubtful; see the notes after them.", "values": {"electronic_permittivity": 7.75, "refractive_index": 2.78, "principal_refractive_indices": [2.279, 2.997, 3.012], "birefringence": 0.733, "reflectance_below_the_gap": 0.222, "electronic_polarisability_Å3_per_formula_unit": 38.8, "electronic_permittivity_tensor": [[9.05, 0.05, 0.2], [0.05, 8.98, -0.24], [0.2, -0.24, 5.22]], "born_charges_e": [{"site": "Ag", "mean": 1.25, "tensor": [[1.44, -0.16, -0.03], [-0.15, 1.61, 0.08], [-0.02, -0.01, 0.71]]}, {"site": "V", "mean": 2.0, "tensor": [[2.35, -0.04, 0.36], [-0.04, 2.34, -0.57], [0.19, -0.25, 1.32]]}, {"site": "P1", "mean": 1.73, "tensor": [[2.48, -0.73, -0.13], [0.57, 2.35, 0.05], [0.03, -0.12, 0.36]]}, {"site": "P2", "mean": 1.73, "tensor": [[2.34, 0.68, 0.04], [-0.57, 2.51, 0.21], [0.14, -0.13, 0.33]]}, {"site": "Se1", "mean": -1.13, "tensor": [[-1.37, 0.17, 0.13], [0.17, -1.51, -0.34], [-0.04, -0.09, -0.5]]}, {"site": "Se2", "mean": -1.14, "tensor": [[-1.37, 0.19, 0.21], [0.16, -1.59, -0.29], [0.06, -0.01, -0.46]]}, {"site": "Se3", "mean": -1.09, "tensor": [[-1.58, -0.03, -0.34], [0.04, -1.26, -0.23], [-0.09, 0.01, -0.43]]}, {"site": "Se4", "mean": -1.1, "tensor": [[-1.31, -0.07, 0.33], [-0.13, -1.5, 0.19], [0.04, 0.11, -0.49]]}, {"site": "Se5", "mean": -1.15, "tensor": [[-1.14, -0.24, 0.01], [-0.14, -1.84, 0.62], [0.03, 0.33, -0.45]]}, {"site": "Se6", "mean": -1.1, "tensor": [[-1.83, 0.25, -0.59], [0.1, -1.11, 0.3], [-0.33, 0.17, -0.37]]}]}, "structure": {"cell": {"a": 6.313, "b": 6.318, "c": 7.022, "alpha": 81.91, "beta": 73.29, "gamma": 60.95}, "sites": [["Ag", "1a", 0, 0, 0], ["V", "1a", 0.6994, 0.7005, 0.9998], ["P", "1a", 0.3044, 0.3454, 0.1645], ["P", "1a", 0.3992, 0.3553, 0.8364], ["Se", "1a", 0.08, 0.3854, 0.7493], ["Se", "1a", 0.3068, 0.9992, 0.2553], ["Se", "1a", 0.4654, 0.6709, 0.7554], ["Se", "1a", 0.5928, 0.3883, 0.2455], ["Se", "1a", 0.7404, 0.0046, 0.7371], ["Se", "1a", 0.9214, 0.657, 0.2596]], "relaxed_in": "r²SCAN+rVV10", "starting_structure": "a measured one from the Crystallography Open Database"}, "ground_state": {"method": "r²SCAN+rVV10", "program": "dft", "energy_above_hull_meV_per_atom": 0, "magnetic_order": "ferromagnetic", "kind_of_order_is_decided_in_this_method": false}, "notes_on_the_results": {"notes": ["Light that passes straight through the layers has indices of 2.990 and 3.012, which differ by 0.022.", "Where the gap without exact exchange is narrow or closed, as it is here, HSE06's electronic permittivity can be far off.", "The remaining notes are on the crystal's structure and ground state.", "The crystal's relaxation began in space group C2 with 10 atoms in the primitive cell, and didn't keep that symmetry.", "The magnetic order is undecided, since an order that lay near or below parallel spins in rougher runs has no final run on this structure."]}, "run_times": {"this_property": ["HSE06 single point (10 atoms, 48 k-points, spin-polarised): 2.5 min on 16 vCPUs (Intel Xeon).", "HSE06 DFPT permittivity and Born charges with their ground state (10 atoms, 48 k-points, 6×6×6 k-mesh for the field's response in a reduced basis, 2×2×2 k-mesh for the exact exchange in that response, spin-polarised): 69 min on 32 vCPUs (AMD EPYC).", "Together these used 37 vCPU-hours."]}}